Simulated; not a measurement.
{"formula": "La3AgN", "space_group": "Cmcm", "property": "relaxed structure and formation energy", "method": {"name": "r²SCAN+rVV10", "program": "dft", "known_error": "On compounds with a large volume per atom in our tests, it missed measured formation enthalpies by 0.06 eV per atom and volumes by 1.7% on average. Its competing phases and elements may have used one too. Put on one zero, their energies agreed within 0.13 meV per atom in nine of ten, but about one magnetic run in fifty ended in another state."}, "notes": ["A learned potential took the relaxation's first steps, and DFT finished it. No distortion of lower symmetry was looked for, except any that an order of spins or orbitals brings, so the crystal may be unstable against one.", "The hull is built from a list of measured and predicted phases of these elements, in the same method. Most of those were relaxed by a learned potential and then loosely by DFT, which in a few left the potential's cell as it was.", "In our tests the cohesive energies of 22 transition metals missed by 0.4 eV per atom on average, and a compound carries its elements' errors in proportion.", "The states at the Fermi level are averaged over about 0.1 eV.", "A label such as La1 counts that element's sites, in the structure's order.", "The formation energy is relative to double hcp La, fcc Ag and N₂ molecules."], "values": {"formation_energy_eV_per_atom": -0.74, "energy_above_hull_meV_per_atom": 34, "cohesive_energy_eV_per_atom": 4.87, "band_gap_eV": 0.0, "states_at_fermi_level_per_eV_per_atom": 0.88, "unenhanced_sommerfeld_coefficient_mJ_per_K2_per_mol_of_atoms": 2.08, "density_g_per_cm3": 6.93, "volume_Å3_per_atom": 25.8, "magnetic_order": "none", "dimensions_of_bonding": 3, "is_polar": false, "nearest_neighbours_Å": {"La–N": 2.55, "La–Ag": 3.21}, "neighbours": {"La1": "2 N at 2.65 Å (146° apart), 2 Ag at 3.21 Å and 10 La (4 at 3.62 and 6 at 3.73 Å)", "La2": "2 N at 2.55 Å (94° apart), 3 Ag (2 at 3.25 and 1 at 3.56 Å) and 8 La at 3.47 to 3.93 Å", "Ag": "8 La (2 at 3.21, 4 at 3.25 and 2 at 3.56 Å) and 2 Ag at 3.73 Å", "N": "6 La (4 at 2.55 and 2 at 2.65 Å) [NLa₆ octahedron, angles 86 to 94°]"}, "lowest_mixture_of_other_formulas": [{"formula": "La4Ag2N", "space_group": "C2/m", "share_of_atoms": 0.7, "formation_energy_eV_per_atom": -0.608, "structure_is_from": "Alexandria"}, {"formula": "La4N3", "space_group": "R-3m", "share_of_atoms": 0.233, "formation_energy_eV_per_atom": -1.388, "structure_is_from": "OQMD"}, {"formula": "La", "share_of_atoms": 0.067}], "energy_above_that_mixture_meV_per_atom": 10}, "structure": {"cell": {"a": 3.727, "b": 13.644, "c": 10.145}, "sites": [["La", "4c", 0, 0.0562, 0.25], ["La", "8f", 0, 0.3799, 0.0563], ["Ag", "4c", 0, 0.7481, 0.25], ["N", "4a", 0, 0, 0]], "relaxed_in": "r²SCAN+rVV10", "before_relaxation": {"source": "a calculated one from the Alexandria database", "space_group": "Cmcm", "cell": {"a": 3.75, "b": 13.763, "c": 10.182}, "sites": [["La", "4c", 0, 0.0535, 0.25], ["La", "8f", 0, 0.3801, 0.0533], ["Ag", "4c", 0, 0.7488, 0.25], ["N", "4a", 0, 0, 0]]}}, "notes_on_the_results": {"notes": ["The crystal lies 34 meV per atom above another structure of this formula, one built by analogy with a form of La₃ZnN, in space group Pnma. That structure has a formation energy of −0.774 eV per atom and 25.7 Å³ per atom, and is listed with 20 atoms in its primitive cell. On its own mesh of k-points, that structure's gap is zero in r²SCAN+rVV10.", "The relaxed crystal is itself among the listed phases, one from Alexandria.", "No lower state came from starting with parallel spins. The relaxation ended with a net 0.20 μB in its cell of 10 atoms, which counts as only a trace, so the final run had no spin."]}, "run_times": {"relaxation_and_ground_state": ["The learned potential PET-MAD, first guess at the structure, which DFT may not use (10 atoms): 14 s on 4 vCPUs (AMD EPYC).", "r²SCAN+rVV10 single point, 2 runs (10 atoms): 13 s (144 k-points, light settings) and 55 s (48 k-points, spin-polarised) on 4 vCPUs (AMD EPYC).", "r²SCAN+rVV10 single point, 3 runs (10 atoms): from 15 s to 34 s (both of those: 144 k-points, spin-polarised, light settings) on 16 vCPUs, summing to 64 s.", "r²SCAN+rVV10 relaxation, 2 runs (10 atoms, 160 k-points, spin-polarised, 6 steps): 58 to 73 s each on 16 vCPUs (AMD EPYC).", "r²SCAN+rVV10 single point with band energies (10 atoms, 180 k-points, bands at 181 k-points): 21 s on 16 vCPUs (AMD EPYC).", "Together these used 63 vCPU-minutes."]}}